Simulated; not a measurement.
{"formula": "Hf5Ga6", "space_group": "Cmmm", "property": "Bader charges", "method": {"name": "r²SCAN, with Bader's analysis of the density", "program": "our DFT code", "known_error": "In our tests on over 100 crystals, our DFT code's and VASP's mean charges of an element differed by 0.01 e in the median, and by about 0.3 e at most, in perchlorates, where our DFT code's match a calculation with all the electrons."}, "notes": ["Sites are numbered by element in the order of the structure's list, and are given only where an element's atoms differ by 0.05 e or more.", "A Bader charge is not an oxidation state: in a salt it's usually smaller, and in an alloy it also counts how the atoms share the space.", "Our own script averages the atoms' charges, and gives any maximum of the density on a bond between two like atoms of a non-metal or metalloid to those atoms.", "Electrons between the atoms, as in an electride, count as an atom's unless the density has a maximum there.", "The values leave out spin–orbit coupling."], "values": {"mean_charges_e": {"Hf": 1.38, "Ga": -1.15}, "charges_of_unlike_sites_e": {"Hf1": 1.51, "Hf2": 1.34, "Hf3": 1.35, "Ga1": -1.34, "Ga2": -1.18, "Ga3": -0.92}, "mean_basin_volumes_Å3": {"Hf": 16.1, "Ga": 19.9}}, "structure": {"cell": {"a": 3.827, "b": 27.397, "c": 3.816}, "sites": [["Hf", "2a", 0, 0, 0], ["Hf", "4i", 0, 0.3802, 0], ["Hf", "4j", 0, 0.1962, 0.5], ["Ga", "4i", 0, 0.2795, 0], ["Ga", "4j", 0, 0.0959, 0.5], ["Ga", "4j", 0, 0.4576, 0.5]], "relaxed_in": "r²SCAN", "starting_structure": "a calculated one from the Alexandria database"}, "ground_state": {"method": "r²SCAN", "program": "our DFT code", "energy_above_hull_meV_per_atom": 41, "magnetic_order": "none"}, "run_times": {"this_property": ["Our DFT code, r²SCAN single point with Bader charges (11 atoms, 448 k-points): 88 s on 4 vCPUs (Intel Xeon)."]}}